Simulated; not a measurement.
{"formula": "BaLa2O2", "space_group": "I4/mmm", "property": "magnetic ground state among collinear orders", "method": {"name": "r²SCAN+rVV10", "program": "dft", "known_error": "On oxides and halides that come out as metals without a U in our tests, it told rightly whether a magnet has a net moment or is an antiferromagnet in 25 of 44, and gave moments to 32 of 38 that have no magnetic order. Its competing phases and elements may have used one too. Put on one zero, their energies agreed within 0.13 meV per atom in nine of ten, but about one magnetic run in fifty ended in another state."}, "notes": ["The moments are spins alone, and a site's is that within a sphere whose radius is about 0.4 of its atom's shortest bond.", "Without a U, r²SCAN+rVV10 can turn an insulating oxide or halide with moments into a metal.", "r²SCAN+rVV10 can give a metal moments that are too large, or that the real one lacks, and can choose the wrong order."], "caution": "Some of these results are doubtful; see the notes after them.", "structure": {"cell": {"a": 4.203, "c": 18.884}, "sites": [["Ba", "2a", 0, 0, 0], ["La", "4e", 0, 0, 0.3098], ["O", "4d", 0, 0.5, 0.25]], "relaxed_in": "r²SCAN+rVV10", "starting_structure": "a calculated one from the Alexandria database"}, "values": {"magnetic_order": "antiferromagnetic", "kind_of_order_is_decided_in_this_method": true, "net_moment_μB_per_formula_unit": 0.0, "site_moments_μB": {"Ba": [0.25, -0.25], "La": [0.07, -0.07]}, "list_of_orders": [{"order": "the ground state's order (spins opposed in all of the Ba–Ba pairs at 9.90 Å)", "energy_meV_per_magnetic_atom": -15.4}, {"order": "parallel spins", "energy_meV_per_magnetic_atom": 0}, {"order": "no moments", "energy_meV_per_magnetic_atom": 131}]}, "ground_state": {"method": "r²SCAN+rVV10", "program": "dft", "energy_above_hull_meV_per_atom": 66}, "notes_on_the_results": {"notes": ["By their coarse meshes of k-points, the list's energies can be several meV off.", "Spins are parallel out to 9.40 Å, and opposed in all of the Ba–Ba pairs at 9.90 Å and in all at 11.55 Å. The spins form alternating (001) layers, 9.4 Å apart.", "This is the lowest state found from five collinear starts. The list's distances and energies, per Ba, are from rougher runs with fewer k-points, on the structure relaxed from parallel spins. With the full k-points, and relaxed only where that promised a gain, this state lies 6.7 meV per Ba below parallel spins. Relaxing this order promised next to no gain, so its structure is the one to which the parallel start relaxed."]}}